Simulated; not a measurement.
{"formula": "GeSe2", "space_group": "P2_1/c", "property": "point defect", "of": {"defect": "Fe on Ge's site", "site": ["Ge", "4e", 0.1708, 0.1492, 0.2772]}, "method": {"name": "r²SCAN+rVV10 supercell at one k-point, searched from several starting structures in PBEsol, corrected for its size, and set against HSE06's band edges", "program": "VASP 6.6.1, with our DFT code for the band edges and the permittivity, and pydefect 0.10.1 for the correction", "known_error": "Twenty-nine levels of Ti to Cu, nearly all in tetrahedral semiconductors, were 0.2 eV from measured ones on average, but both in gaps of over 3.5 eV were 0.8 too high; formation energies were 0.5 eV off for Schottky and Frenkel pairs, nearly all in halides, and a like calculation of neutral oxygen vacancies was 0.8 eV off."}, "notes": ["Only the nearest neighbours are listed, so longer bonds may be left out. An element's sites are numbered in the order in which the structure lists them.", "The remaining notes are on the crystal's structure and ground state.", "A real form can lie above another if it is made at high pressure or temperature. DFT can also misrank two forms, as r²SCAN puts rutile above anatase, and hcp Co above bcc.", "The gap in r²SCAN+rVV10 is typically 20 to 30% too narrow, by our tests."], "caution": "Some of these results are doubtful; see the notes after them.", "values": {"stable_charges": null, "transition_levels": null, "formation_energy_with_fermi_level_at_valence_band_top_eV": null, "formation_energy_with_fermi_level_in_mid_gap_eV": null}, "structure": {"cell": {"a": 7.035, "b": 16.937, "c": 11.844, "beta": 90.84}, "sites": [["Ge", "4e", 0.1708, 0.1492, 0.2772], ["Ge", "4e", 0.1592, 0.5005, 0.2994], ["Ge", "4e", 0.342, 0.1537, 0.7216], ["Ge", "4e", 0.326, 0.6903, 0.2269], ["Se", "4e", 0.0824, 0.6605, 0.0948], ["Se", "4e", 0.1585, 0.2449, 0.1334], ["Se", "4e", 0.174, 0.0223, 0.1927], ["Se", "4e", 0.2296, 0.116, 0.9019], ["Se", "4e", 0.2774, 0.0358, 0.6195], ["Se", "4e", 0.326, 0.6775, 0.791], ["Se", "4e", 0.3278, 0.6071, 0.3863], ["Se", "4e", 0.4259, 0.1705, 0.4034]], "relaxed_in": "r²SCAN+rVV10", "starting_structure": "a calculated one from the Materials Project"}, "ground_state": {"method": "r²SCAN+rVV10", "program": "our DFT code", "energy_above_hull_meV_per_atom": 9, "magnetic_order": "none"}, "notes_on_the_results": {"notes": ["Charges from +2 to −4 were calculated, in a supercell of 96 atoms whose images lie 13.7 Å apart. There, at one mean-value k-point, away from Γ, VASP relaxed 164 defect structures with PBEsol, and then, with r²SCAN+rVV10, the best at each charge that the defect held. A relaxation stops, often at its first step in the second functional, once it is predicted to gain under 4 meV more in the first or 8 meV in the second, and that gain is counted. One that runs out of steps may have up to 50 meV left. The size correction (after Kumagai and Oba) uses a static permittivity of 5.4 to 9.5 by axis. Each of three sites of Ge had its own search through the charges. The numbers here are for the site Ge1, on which the defect costs least in PBEsol at a charge of −2. Of the four sites that Ge has, only three were calculated.", "The band edges are HSE06's, by our DFT code, 2.4 eV apart. Aligned by the mean electrostatic potential, HSE06's valence-band top lies 0.29 eV below r²SCAN+rVV10's, and its conduction-band bottom 0.29 eV above r²SCAN+rVV10's, whose gap is 1.86 eV with the supercell's settings. Unless it is said below, a deep level stays put while those edges move, so its depth changes by that edge's shift.", "The defect's levels aren't settled, since at a charge of −4 the whole cell rearranged. Started from the same rearrangement, the perfect supercell gains nothing that matters in PBEsol, so the rearrangement is the defect's own, and reaches too far for this cell.", "The study goes on without counting those runs of the defect, so none of the numbers below is settled. That leaves no calculated state at a charge of −4, though one there may be stable. It may lie far lower, so any formation energy below may be far too high, and any charge beyond those that were calculated is a guess. As the Fermi level rises through the gap, the defect's charge goes from +1 to 0, then −1, then −2. (+1/0) lies 0.11 eV above the valence-band top and 2.33 eV below the conduction-band bottom. (0/−1) lies 0.87 eV above the valence-band top and 1.57 eV below the conduction-band bottom. (−1/−2) lies 2.33 eV above the valence-band top and 0.10 eV below the conduction-band bottom.", "At a charge of −2, with four unpaired electrons and 92% of the atoms' spin on one Fe, it has 4 Se at 2.38 to 2.44 Å, where Ge had 4 Se at 2.36 Å, and lies 0.3 Å off the site. At a charge of −1, with five unpaired electrons and 83% of the atoms' spin on one Fe, it has 4 Se at 2.36 to 2.39 Å, where Ge had 4 Se at 2.36 Å. At a charge of 0, with four unpaired electrons and 88% of the atoms' spin on one Fe, it has 4 Se at 2.30 to 2.33 Å, where Ge had 4 Se at 2.36 Å. At a charge of +1, with three unpaired electrons and 85% of the atoms' spin on one Fe, it has 4 Se at 2.26 to 2.29 Å, where Ge had 4 Se at 2.36 Å.", "Formation energy, not settled: 0.90 eV with the Fermi level in mid-gap (1.14 eV at the valence-band top and −0.42 eV at the conduction-band bottom), under the conditions of growth that favour the defect most, with chemical potentials, counted from the elements at 0 K, of −0.67 eV for Fe and −0.52 eV for Ge, in equilibrium with solid FeSe₂ from the Materials Project. Where the energy is below zero, the defect would form until it had moved the Fermi level.", "At a charge of 0 the defect can capture an electron from the conduction-band bottom, which frees 1.57 eV. Its luminescence isn't settled, since its levels aren't, so these numbers are only for information. The atoms then move, by 6.0 amu^½ Å in mass-weighted distance, and give 0.37 eV to phonons, so the emission peaks at 1.20 eV. Of that relaxation, 0.05 eV is the correction for the cell's size, mostly for the ions' polarisation beyond it. The motion and its forces are only those within the cell. By the forces that set off that motion, the phonons' mean energy is 23 meV, and so the Huang–Rhys factor is 16. That makes the band 0.21 eV wide at half its height in the cold, and 0.33 eV at 300 K. The two states' parabolas cross 0.98 eV up, which is the classical barrier to capture without light. Any error in HSE06's gap passes into these energies.", "At a charge of −3 and −4 at least one starting structure didn't settle, or rearranged the whole cell, and is left out. Where Fe has a partly filled d or f shell, its levels are less sure, since r²SCAN misplaces such a shell. That near the conduction-band bottom, and at so high a charge, (−1/−2) may not lie in the gap at all, given the error of the correction for the cell's size.", "The levels on the other sites are only for information, and are from r²SCAN+rVV10's energies, counted from HSE06's valence-band top. On Ge4 it costs 0.02 eV less in mid-gap, and has (+1/0) at 0.09 eV; (0/−1) at 0.85 eV; (−1/−2) at 2.32 eV, though that isn't settled. On Ge2 it costs 0.01 eV more in mid-gap, and has (+1/0) at 0.22 eV; (0/−1) at 0.88 eV, though that isn't settled. On Ge4 the levels aren't settled, since at a charge of −4 the whole cell rearranged. Started from the same rearrangement, the perfect supercell gains nothing that matters in PBEsol, so the rearrangement is the defect's own, and reaches too far for this cell. On Ge2 the levels aren't settled, since at a charge of −3 and −4 the whole cell rearranged. Started from the same rearrangement, the perfect supercell gains nothing that matters in PBEsol, so the rearrangement is the defect's own, and reaches too far for this cell. So a lower state on another site may have been missed.", "These further numbers aren't settled. A state at a charge of −4 isn't counted, since the whole cell rearranged. If it is counted, then by r²SCAN+rVV10's own states, at +2, +1, 0, −1, −2 and −4, the uncounted state at a charge of −4 misses being stable by 1.73 eV.", "The remaining notes are on the crystal's structure and ground state.", "The crystal lies 9 meV per atom above another structure of this formula, one from the Materials Project in space group I-42d, whose strongest bonds, judged by their lengths, form a three-dimensional network."]}, "run_times": {"this_property": ["Our DFT code, r²SCAN single point (48 atoms, 8 k-points): 43 s on 4 vCPUs (AMD EPYC 9R45).", "Our DFT code, r²SCAN single point (48 atoms, 36 k-points): 36 s on 16 vCPUs (AMD EPYC).", "Our DFT code, r²SCAN single point with band energies, 4 runs (48 atoms): from 37 s (8 k-points, bands at 10 k-points) to 62 s (8 k-points, bands at 27 k-points) on 16 vCPUs (Intel Xeon), summing to 3.1 min.", "Our DFT code, HSE06 single point with band energies (48 atoms, 4 k-points, bands at 2 k-points): 50 min on 32 vCPUs (AMD EPYC).", "Our DFT code, r²SCAN DFPT Γ-point phonons, permittivity and Born charges with their ground state (48 atoms, 12 k-points, 30-point k-mesh for the density and further k-points of its own for the field's response): 30 min on 16 vCPUs (Intel Xeon).", "pydefect, finite-size charge corrections, 146 runs: 2 to 4 s each on 4 vCPUs, summing to 5.9 min.", "Its runs, timed or not, include those on the perfect crystal, and any on an element, but not those behind its hull of competing phases."]}}